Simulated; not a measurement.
{"material": "P2₁/m ZrTe₃(10-1) on P2₁/m Pt₆Si₅(001)", "family": "joints between two conductors", "design": {"substrate": "Pt6Si5", "film": "ZrTe3", "fit": 1}, "method": "One abrupt interface between two stoichiometric slabs in vacuum, at 0 K, with the film strained to the substrate. Indices are on the axes of each space group's standard setting. Each crystal was relaxed beforehand in r²SCAN+rVV10 in VASP. The learned potential PET-MAD ranked its faces and endings, and with D3 chose the arrangement, and but for magnetic metals and some other magnets set the film's thinning and inner displacements and each slab's far face, which DFT holds as they are. r²SCAN+rVV10 in our DFT code (PAW, 480 eV, dipole correction) relaxed up to 6 Å on each side of the interface, and the same atoms of each slab alone, for up to three pairs of endings. The values are those of the pair with the highest work of separation less the cost of its two cuts, which is the potential's less what the bare slabs gain in DFT.", "check_against_measurements": {"summary": "The works were compared with published values for 30 pairs. The 6 pairs of solid elements, whose values rest on estimated surface energies, were 0.27 J/m² off (root mean square), but the 24 of a metal on a carbide, nitride or boride, mostly measured as liquid drops and then raised by 28% (the median by which the solid metals' calculated surface energies exceed their liquids' measured surface tensions), were 1.3 J/m² too high on average, and their differences hardly beat predicting none (1.15 against 1.26 J/m²). The work functions of 41 faces, nearly all of elements, were 0.31 eV off, and 0.11 eV too low on average. Works between other compounds, and the distance, are unchecked. About a fifth of the library was added after this comparison: most of its magnets, ordered alloys and semimetals, every crystal of over 24 atoms, and those with Pr, Nd or a noble gas.", "properties": {"work of separation": {"bar": "missed, with an error in a change of 1.18 J/m², against a bar of 0.45 and 1.44 for predicting no change", "least_change_taken_as_resolved": "1.45 J/m²"}, "contact potential": {"bar": "missed, with an error in a change of 0.41 eV, against a bar of 0.30 and 0.82 for predicting no change", "least_change_taken_as_resolved": "0.45 eV"}}}, "warnings": ["Nothing tests how far the two crystals would react in time, or whether this interface could be grown. Other faces, endings or oxygen contents can give very different values."], "substrate": {"formula": "Pt6Si5", "space_group": "P2_1/m", "lattice_lengths_A": [6.174, 3.518, 15.455], "face": "(001)", "cells_in_the_ending": 1, "outer_planes_before_relaxing": "Pt, PtSi at 0.4 Å, Si at 1.7 Å, PtSi at 2.6 Å", "on_the_relaxed_bare_face": "each element's outermost atom lies at a depth of 0.0 Å for Pt and 0.0 Å for Si", "bare_work_function_eV": 5.19}, "film": {"formula": "ZrTe3", "space_group": "P2_1/m", "lattice_lengths_A": [5.916, 3.972, 10.22], "face": "(10-1)", "cells_in_the_ending": 1, "outer_planes_before_relaxing": "Te₃, Zr at 0.9 Å, Zr at 2.2 Å, Te₃ at 2.9 Å", "on_the_relaxed_bare_face": "each element's outermost atom lies at a depth of 0.0 Å for Te and 1.0 Å for Zr", "note": "The lattice lengths are the unstrained crystal's, and the bare levels the strained film's.", "bare_work_function_eV": 4.63}, "fit": "3 cells of ZrTe₃(10-1) on 6 of Pt₆Si₅(001), with [101] along [010], in 130.3 Å² and 204 atoms; the film is strained by +3.6% and −4.9% in the plane and +1.1% along its normal", "values": {"work_of_separation_J_per_m2": 1.46, "shortest_distance_across_A": 2.72, "contact_potential_eV": -0.56}, "standard_errors": {}, "definitions": {"work_of_separation_J_per_m2": "The energy to part the interface into two relaxed slabs, with the film still strained.", "shortest_distance_across_A": "The shortest distance between an atom of the substrate and one of the film.", "contact_potential_eV": "The film's work function less the substrate's, on the bare faces that join."}, "search": ["the learned potential PET-MAD, with D3's dispersion, relaxed 48 placings of 3 pairs of endings, and has a work of separation of 1.66 J/m² for this one", "Pt₆Si₅ ends, before relaxing and in one cell of its face, in Pt, PtSi at 0.4 Å, Si at 1.7 Å, PtSi at 2.6 Å", "ZrTe₃ ends, before relaxing and in one cell of its face, in Te₃, Zr at 0.9 Å, Zr at 2.2 Å, Te₃ at 2.9 Å"], "other_endings": ["in the same DFT with Pt₆Si₅ ending in PtSi, Pt at 0.4 Å, Pt at 2.0 Å, PtSi at 2.3 Å, which ranks 0.30 J/m² behind: contact potential −0.59 eV and work of separation 1.34 J/m², with a bare work function of 5.22 eV for Pt₆Si₅ and Te–Si nearest across (its joined cell's furthest atom, of Te, moved 0.44 Å)", "in the same DFT with Pt₆Si₅ ending in Si, PtSi at 0.8 Å, Pt₂ at 2.5 Å, which ranks 0.71 J/m² behind: contact potential −0.33 eV and work of separation 0.86 J/m², with a bare work function of 4.96 eV for Pt₆Si₅ and Te–Si nearest across (its joined cell's furthest atom, of Te, moved 0.83 Å; less sure, for a rearranged bare slab)"], "bonding": "shortest distance across 2.72 Å (Te–Pt, the film's atom first); contacts within 1.17 times their covalent radii and 0.7 Å of both atoms' shortest: Te–Pt 12.3 per nm² at 2.72–2.89 Å, Zr–Si 0.8 per nm² at 3.20 Å, Zr–Pt 2.3 per nm² at 3.25–3.51 Å", "structure": {"cell_A": [[10.554, 0.0, 0.0], [0.0, 12.348, 0.0], [0.0, 0.0, 43.2]], "symbols": "Pt Si Pt Si Pt Si Pt Pt Si Si Pt Pt Si Si Pt Pt Si Pt Si Pt Si Pt Pt Si Pt Si Pt Si Pt Pt Si Si Pt Pt Si Si Pt Pt Si Pt Si Pt Si Pt Pt Si Pt Si Pt Si Pt Pt Si Si Pt Pt Si Si Pt Pt Si Pt Si Pt Si Pt Pt Si Pt Si Pt Si Pt Pt Si Si Pt Pt Si Si Pt Pt Si Pt Si Pt Si Pt Pt Si Pt Si Pt Si Pt Pt Si Si Pt Pt Si Si Pt Pt Si Pt Si Pt Si Pt Pt Si Pt Si Pt Si Pt Pt Si Si Pt Pt Si Si Pt Pt Si Pt Si Pt Si Pt Te Te Te Zr Zr Te Te Te Te Te Te Zr Zr Te Te Te Te Te Te Zr Zr Te Te Te Te Te Te Zr Zr Te Te Te Te Te Te Zr Zr Te Te Te Te Te Te Zr Zr Te Te Te Te Te Te Zr Zr Te Te Te Te Te Te Zr Zr Te Te Te Te Te Te Zr Zr Te Te Te", "substrate_atoms": 132, "positions_from_the_learned_potential_A": [[2.64, 4.61, 6.83], [2.64, 0.79, 6.95], [0.88, 2.35, 7.0], [0.88, 4.36, 8.37], [2.64, 5.98, 9.3], [0.88, 1.57, 9.21], [0.88, 4.26, 10.8], [2.64, 1.98, 10.88], [2.64, 5.73, 11.73], [0.88, 2.62, 12.59], [0.88, 4.96, 13.55], [2.64, 1.22, 13.6], [2.64, 3.55, 14.56], [0.88, 0.45, 15.42], [0.87, 4.21, 16.25], [2.65, 1.9, 16.33], [2.64, 4.49, 17.87], [0.87, 0.22, 17.88], [2.65, 1.7, 18.74], [2.63, 3.67, 20.09], [0.87, 5.19, 20.04], [0.85, 1.38, 20.41], [2.64, 10.79, 6.83], [2.64, 6.96, 6.95], [0.88, 8.52, 7.0], [0.88, 10.53, 8.37], [2.64, 12.15, 9.3], [0.88, 7.75, 9.21], [0.88, 10.44, 10.8], [2.64, 8.16, 10.88], [2.64, 11.9, 11.73], [0.88, 8.8, 12.59], [0.88, 11.13, 13.55], [2.64, 7.39, 13.6], [2.64, 9.72, 14.56], [0.88, 6.62, 15.42], [0.87, 10.39, 16.26], [2.64, 8.09, 16.34], [2.64, 10.66, 17.88], [0.89, 6.36, 17.88], [2.63, 7.93, 18.76], [2.61, 9.89, 20.13], [0.83, 11.41, 20.02], [0.88, 7.51, 20.41], [6.16, 4.61, 6.83], [6.16, 0.79, 6.95], [4.4, 2.35, 7.0], [4.4, 4.36, 8.37], [6.15, 5.98, 9.3], [4.4, 1.57, 9.21], [4.4, 4.26, 10.8], [6.16, 1.98, 10.88], [6.16, 5.73, 11.73], [4.4, 2.62, 12.59], [4.4, 4.96, 13.55], [6.16, 1.22, 13.6], [6.16, 3.55, 14.56], [4.4, 0.45, 15.42], [4.41, 4.22, 16.27], [6.16, 1.91, 16.35], [6.15, 4.49, 17.93], [4.43, 0.18, 17.9], [6.16, 1.79, 18.78], [6.11, 3.72, 20.2], [4.35, 5.26, 20.07], [4.39, 1.36, 20.41], [6.16, 10.79, 6.83], [6.16, 6.96, 6.95], [4.4, 8.52, 7.0], [4.4, 10.53, 8.37], [6.15, 12.15, 9.3], [4.4, 7.75, 9.21], [4.4, 10.44, 10.8], [6.16, 8.16, 10.88], [6.16, 11.9, 11.73], [4.4, 8.8, 12.59], [4.4, 11.13, 13.55], [6.16, 7.39, 13.6], [6.16, 9.72, 14.56], [4.4, 6.62, 15.42], [4.41, 10.38, 16.27], [6.17, 8.09, 16.35], [6.17, 10.61, 17.94], [4.41, 6.39, 17.89], [6.18, 7.9, 18.78], [6.17, 9.84, 20.23], [4.41, 11.39, 20.08], [4.36, 7.57, 20.4], [9.68, 4.61, 6.83], [9.68, 0.79, 6.95], [7.92, 2.35, 7.0], [7.92, 4.36, 8.37], [9.67, 5.98, 9.3], [7.92, 1.57, 9.21], [7.92, 4.26, 10.8], [9.67, 1.98, 10.88], [9.67, 5.73, 11.73], [7.92, 2.62, 12.59], [7.92, 4.96, 13.55], [9.67, 1.22, 13.6], [9.67, 3.55, 14.56], [7.92, 0.45, 15.42], [7.88, 4.22, 16.26], [9.65, 1.91, 16.34], [9.66, 4.46, 17.87], [7.89, 0.21, 17.94], [9.63, 1.74, 18.78], [9.62, 3.7, 20.11], [7.88, 5.26, 20.12], [7.86, 1.42, 20.5], [9.68, 10.79, 6.83], [9.68, 6.96, 6.95], [7.92, 8.52, 7.0], [7.92, 10.53, 8.37], [9.67, 12.15, 9.3], [7.92, 7.75, 9.21], [7.92, 10.44, 10.8], [9.67, 8.16, 10.88], [9.67, 11.9, 11.73], [7.92, 8.8, 12.59], [7.92, 11.13, 13.55], [9.67, 7.39, 13.6], [9.67, 9.72, 14.56], [7.92, 6.62, 15.42], [7.91, 10.41, 16.27], [9.67, 8.08, 16.34], [9.66, 10.68, 17.89], [7.92, 6.38, 17.9], [9.69, 7.89, 18.76], [9.64, 9.87, 20.12], [7.89, 11.42, 20.1], [7.95, 7.54, 20.45], [0.88, 2.48, 36.36], [3.91, 4.55, 36.07], [7.69, 2.48, 36.37], [9.6, 4.54, 35.33], [2.96, 2.48, 34.13], [5.01, 4.54, 33.55], [8.28, 2.48, 33.64], [1.04, 4.54, 33.14], [3.12, 2.49, 30.96], [6.27, 4.56, 30.65], [9.7, 2.47, 30.71], [1.17, 4.54, 30.06], [5.28, 2.48, 28.71], [7.3, 4.55, 28.06], [0.18, 2.47, 28.12], [3.33, 4.53, 27.8], [5.36, 2.51, 25.61], [8.62, 4.55, 25.48], [1.37, 2.48, 25.3], [3.34, 4.53, 24.65], [7.7, 2.54, 23.53], [9.71, 4.53, 22.66], [2.63, 2.33, 22.47], [5.73, 4.55, 22.75], [0.88, 6.59, 36.36], [3.91, 8.66, 36.07], [7.69, 6.6, 36.37], [9.6, 8.66, 35.33], [2.96, 6.6, 34.13], [5.01, 8.66, 33.55], [8.28, 6.6, 33.64], [1.04, 8.66, 33.14], [3.12, 6.6, 30.96], [6.27, 8.68, 30.65], [9.7, 6.59, 30.71], [1.17, 8.66, 30.06], [5.28, 6.6, 28.71], [7.3, 8.67, 28.06], [0.18, 6.58, 28.12], [3.33, 8.65, 27.8], [5.38, 6.57, 25.56], [8.51, 8.75, 25.33], [1.36, 6.59, 25.28], [3.37, 8.65, 24.74], [7.72, 6.57, 23.55], [9.71, 8.47, 22.45], [2.66, 6.75, 22.52], [5.69, 8.55, 22.63], [0.88, 10.71, 36.36], [3.91, 0.43, 36.07], [7.69, 10.71, 36.37], [9.6, 0.42, 35.33], [2.96, 10.72, 34.13], [5.01, 0.43, 33.55], [8.28, 10.72, 33.64], [1.04, 0.43, 33.14], [3.12, 10.72, 30.96], [6.27, 0.45, 30.65], [9.7, 10.7, 30.71], [1.17, 0.42, 30.06], [5.28, 10.72, 28.71], [7.3, 0.44, 28.06], [0.18, 10.7, 28.12], [3.33, 0.42, 27.8], [5.4, 10.72, 25.52], [8.5, 0.36, 25.3], [1.32, 10.72, 25.36], [3.39, 0.41, 24.73], [7.7, 10.7, 23.27], [9.62, 0.62, 22.43], [2.6, 10.64, 22.74], [5.68, 0.53, 22.7]], "relaxed_positions_A": [[2.64, 4.61, 6.83], [2.64, 0.79, 6.95], [0.88, 2.35, 7.0], [0.88, 4.36, 8.37], [2.64, 5.98, 9.3], [0.88, 1.57, 9.21], [0.88, 4.26, 10.8], [2.64, 1.98, 10.88], [2.64, 5.73, 11.73], [0.88, 2.62, 12.59], [0.88, 4.96, 13.55], [2.64, 1.22, 13.6], [2.64, 3.55, 14.56], [0.88, 0.45, 15.42], [0.87, 4.21, 16.25], [2.65, 1.91, 16.34], [2.65, 4.49, 17.86], [0.88, 0.23, 17.86], [2.65, 1.72, 18.75], [2.63, 3.69, 20.09], [0.88, 5.22, 20.03], [0.83, 1.39, 20.37], [2.64, 10.79, 6.83], [2.64, 6.96, 6.95], [0.88, 8.52, 7.0], [0.88, 10.53, 8.37], [2.64, 12.15, 9.3], [0.88, 7.75, 9.21], [0.88, 10.44, 10.8], [2.64, 8.16, 10.88], [2.64, 11.9, 11.73], [0.88, 8.8, 12.59], [0.88, 11.13, 13.55], [2.64, 7.39, 13.6], [2.64, 9.72, 14.56], [0.88, 6.62, 15.42], [0.87, 10.39, 16.26], [2.64, 8.09, 16.34], [2.64, 10.68, 17.88], [0.9, 6.38, 17.88], [2.65, 7.97, 18.76], [2.63, 9.91, 20.13], [0.85, 11.42, 20.02], [0.91, 7.53, 20.39], [6.16, 4.61, 6.83], [6.16, 0.79, 6.95], [4.4, 2.35, 7.0], [4.4, 4.36, 8.37], [6.15, 5.98, 9.3], [4.4, 1.57, 9.21], [4.4, 4.26, 10.8], [6.16, 1.98, 10.88], [6.16, 5.73, 11.73], [4.4, 2.62, 12.59], [4.4, 4.96, 13.55], [6.16, 1.22, 13.6], [6.16, 3.55, 14.56], [4.4, 0.45, 15.42], [4.42, 4.22, 16.26], [6.16, 1.9, 16.35], [6.16, 4.53, 17.93], [4.43, 0.21, 17.89], [6.17, 1.81, 18.78], [6.14, 3.74, 20.18], [4.36, 5.26, 20.06], [4.42, 1.38, 20.41], [6.16, 10.79, 6.83], [6.16, 6.96, 6.95], [4.4, 8.52, 7.0], [4.4, 10.53, 8.37], [6.15, 12.15, 9.3], [4.4, 7.75, 9.21], [4.4, 10.44, 10.8], [6.16, 8.16, 10.88], [6.16, 11.9, 11.73], [4.4, 8.8, 12.59], [4.4, 11.13, 13.55], [6.16, 7.39, 13.6], [6.16, 9.72, 14.56], [4.4, 6.62, 15.42], [4.4, 10.39, 16.26], [6.16, 8.09, 16.34], [6.17, 10.65, 17.92], [4.39, 6.41, 17.88], [6.17, 7.94, 18.76], [6.18, 9.89, 20.19], [4.41, 11.42, 20.07], [4.4, 7.57, 20.39], [9.68, 4.61, 6.83], [9.68, 0.79, 6.95], [7.92, 2.35, 7.0], [7.92, 4.36, 8.37], [9.67, 5.98, 9.3], [7.92, 1.57, 9.21], [7.92, 4.26, 10.8], [9.67, 1.98, 10.88], [9.67, 5.73, 11.73], [7.92, 2.62, 12.59], [7.92, 4.96, 13.55], [9.67, 1.22, 13.6], [9.67, 3.55, 14.56], [7.92, 0.45, 15.42], [7.88, 4.23, 16.25], [9.66, 1.91, 16.34], [9.65, 4.47, 17.87], [7.9, 0.23, 17.92], [9.63, 1.77, 18.77], [9.65, 3.73, 20.12], [7.9, 5.28, 20.13], [7.89, 1.46, 20.46], [9.68, 10.79, 6.83], [9.68, 6.96, 6.95], [7.92, 8.52, 7.0], [7.92, 10.53, 8.37], [9.67, 12.15, 9.3], [7.92, 7.75, 9.21], [7.92, 10.44, 10.8], [9.67, 8.16, 10.88], [9.67, 11.9, 11.73], [7.92, 8.8, 12.59], [7.92, 11.13, 13.55], [9.67, 7.39, 13.6], [9.67, 9.72, 14.56], [7.92, 6.62, 15.42], [7.92, 10.41, 16.26], [9.68, 8.08, 16.34], [9.66, 10.72, 17.89], [7.92, 6.4, 17.89], [9.69, 7.92, 18.76], [9.63, 9.9, 20.12], [7.88, 11.46, 20.14], [7.95, 7.56, 20.4], [0.86, 2.44, 36.42], [3.89, 4.51, 36.14], [7.67, 2.44, 36.43], [9.59, 4.5, 35.4], [2.94, 2.45, 34.2], [4.99, 4.51, 33.62], [8.26, 2.45, 33.71], [1.02, 4.5, 33.21], [3.1, 2.45, 31.03], [6.25, 4.53, 30.71], [9.69, 2.43, 30.77], [1.15, 4.5, 30.12], [5.26, 2.45, 28.78], [7.28, 4.52, 28.13], [0.16, 2.43, 28.18], [3.31, 4.5, 27.87], [5.33, 2.45, 25.68], [8.59, 4.48, 25.49], [1.36, 2.45, 25.32], [3.37, 4.48, 24.72], [7.62, 2.5, 23.54], [9.68, 4.48, 22.73], [2.63, 2.25, 22.45], [5.71, 4.5, 22.78], [0.86, 6.56, 36.42], [3.89, 8.63, 36.14], [7.67, 6.56, 36.43], [9.59, 8.62, 35.4], [2.94, 6.56, 34.2], [4.99, 8.62, 33.62], [8.26, 6.56, 33.71], [1.02, 8.62, 33.21], [3.1, 6.57, 31.03], [6.25, 8.64, 30.71], [9.69, 6.55, 30.77], [1.15, 8.62, 30.12], [5.26, 6.56, 28.78], [7.28, 8.63, 28.13], [0.16, 6.55, 28.18], [3.31, 8.61, 27.87], [5.37, 6.54, 25.63], [8.46, 8.72, 25.31], [1.37, 6.55, 25.31], [3.37, 8.62, 24.8], [7.69, 6.51, 23.56], [9.68, 8.37, 22.39], [2.66, 6.72, 22.53], [5.68, 8.54, 22.63], [0.86, 10.67, 36.42], [3.89, 0.4, 36.14], [7.67, 10.68, 36.43], [9.59, 0.39, 35.4], [2.94, 10.68, 34.2], [4.99, 0.39, 33.62], [8.26, 10.68, 33.71], [1.02, 0.39, 33.21], [3.1, 10.68, 31.03], [6.25, 0.41, 30.71], [9.69, 10.66, 30.77], [1.15, 0.39, 30.12], [5.26, 10.68, 28.78], [7.28, 0.4, 28.13], [0.16, 10.66, 28.18], [3.31, 0.38, 27.87], [5.37, 10.68, 25.58], [8.45, 0.33, 25.31], [1.29, 10.64, 25.39], [3.36, 0.36, 24.79], [7.68, 10.71, 23.25], [9.61, 0.59, 22.45], [2.57, 10.61, 22.79], [5.58, 0.45, 22.74]], "largest_force_eV_per_A": 0.047}, "run_times": ["structure search with the learned potential PET-MAD and D3 (204 atoms): 415 s on 16 vCPUs (AMD EPYC).", "r²SCAN+rVV10 relaxation of a slab in our DFT code, 7 runs (72 to 204 atoms): 103 to 1,598 s each on 16 vCPUs (AMD EPYC, Intel Xeon).", "r²SCAN+rVV10 single point of a slab in our DFT code, 3 runs (204 atoms): 431 to 458 s each on 60 vCPUs (AMD EPYC, Intel Xeon).", "r²SCAN+rVV10 single point of a slab in our DFT code, 4 runs (72 to 132 atoms): 88 to 461 s each on 16 vCPUs (AMD EPYC, Intel Xeon)."]}